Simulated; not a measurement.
{"formula": "Ag2Zr3OF12", "space_group": "R-3m", "property": "spin–orbit splittings at the band edges", "method": {"name": "r²SCAN with spin–orbit coupling", "program": "dft", "known_error": "In our tests on 11 semiconductors with no atom heavier than tellurium, r²SCAN's split-off energies were typically 5% under the measured ones (in Carrier and Wei, arXiv:cond-mat/0403409), while its gaps are usually too narrow, and its spin splittings have had only one test against measurement (Sakano et al., arXiv:1205.3005)."}, "notes": ["The bands, and so the gap, were made self-consistent with spin–orbit coupling, with no atom moved.", "The crystal has an inversion, which with time reversal keeps every level twofold, so no band's spins are split.", "Coordinates of k are in the reciprocal axes of the conventional cell.", "The remaining notes are on the crystal's structure and ground state.", "r²SCAN puts Cu's and Ag's filled d levels too high, so such a compound's gap is typically 1 to 2 eV too narrow, and can close."], "values": {"r²SCAN_gap_without_the_coupling_eV": 3.54, "r²SCAN_gap_with_the_coupling_eV": 3.45, "valence_top_at": "zone-boundary point k = (0, 0.5, 1)", "conduction_bottom_at": "Γ", "valence_spin_splitting_meV": 0, "valence_spin_splitting_coefficient_α_eV_Å": 0, "conduction_spin_splitting_meV": 0, "conduction_spin_splitting_coefficient_α_eV_Å": 0}, "structure": {"cell": {"a": 7.655, "c": 26.946}, "sites": [["Ag", "3a", 0, 0, 0], ["Ag", "3b", 0, 0, 0.5], ["Ag", "6c", 0, 0, 0.1328], ["Zr", "18h", 0.1515, 0.8485, 0.2665], ["O", "6c", 0, 0, 0.2831], ["F", "18f", 0.3466, 0, 0], ["F", "18h", 0.1119, 0.8881, 0.5868], ["F", "18h", 0.1425, 0.8575, 0.1931], ["F", "18h", 0.1605, 0.8395, 0.9179]], "relaxed_in": "r²SCAN", "starting_structure": "a guess, made by putting other elements into another crystal's structure, and relaxing or resizing it with learned potentials"}, "ground_state": {"method": "r²SCAN", "program": "dft", "energy_above_hull_meV_per_atom": 0, "magnetic_order": "none"}, "notes_on_the_results": {"notes": ["Without the coupling, neither edge is a threefold level that lies clear of the other bands, so no split-off energy is given."]}, "run_times": {"this_property": ["r²SCAN+SOC single point with band energies (36 atoms, 25 k-points, with a search for the band edges over many further k-points): 22 s on 16 vCPUs (AMD EPYC)."]}}